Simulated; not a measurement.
{"formula": "Pb2CdO2ICl", "space_group": "Cm", "property": "refractive index and optical absorption", "method": {"name": "r²SCAN+rVV10 by independent particles, moved to HSE06's gap, without excitons, local fields, phonons or spin–orbit coupling", "program": "dft", "known_error": "In our tests on 54 crystals with direct gaps over 1.2 eV, it missed the refractive index measured below the gap by 3% on average, while Abbe numbers were about a quarter too high, and absorption near the edge was often only half the measured."}, "notes": ["Local fields would lower the index and the absorption most for light polarised perpendicular to its layers. In our tests on four layered semiconductors, that index less the one within the layers was 0.2 to 0.6 too high, so a large birefringence may be half the real one, and a small one many times too small or of the wrong sign. If p, d or f levels of Pb and I form a band edge, spin–orbit coupling mixes them, which can brighten a weak or forbidden transition, though not one that parity forbids, and can shrink the spread between polarisations.", "The onsets share the error of HSE06's gap. In our tests on ten halides of Tl or Pb, HSE06 without spin–orbit coupling missed the measured gap by 0.3 eV on average, either way.", "In our tests on five halides of Tl or Pb, HSE06's gap with the coupling was 0.4 to 1.0 eV narrower than the measured one.", "Coordinates of k are in the reciprocal axes of the conventional cell.", "The remaining notes are on the crystal's structure and ground state.", "The gap of an oxide of Zn, Cd, In or tetravalent Sn in r²SCAN+rVV10 is often half the real one.", "With spin–orbit coupling a gap in r²SCAN+rVV10 is usually too narrow, so it needn't be nearer the real one than the gap without."], "caution": "Some of these results are doubtful; see the notes after them.", "values": {"refractive_index_at_long_wavelengths": 2.27, "electronic_permittivity": 5.16, "refractive_index_at_589_nm": 2.38, "refractive_index_at_589_nm_by_polarisation": {"at 49° from c": 2.31, "along b": 2.4, "at 16° from a": 2.44}, "birefringence_at_long_wavelengths": 0.098, "birefringence_at_589_nm": 0.122, "abbe_number": 15, "onset_of_direct_absorption_at_1_per_μm_eV": 3.2, "onset_above_band_gap_eV": 0.25, "onset_of_direct_absorption_at_10_per_μm_eV": 4.0, "direct_absorption_at_589_nm_per_μm": 0, "efficiency_of_an_ideal_solar_cell_0.5_μm_thick_by_direct_absorption_percent": 2.3}, "structure": {"cell": {"a": 12.41, "b": 3.921, "c": 8.168, "beta": 123.68}, "sites": [["Pb", "2a", 0, 0, 0], ["Pb", "2a", 0.3724, 0, 0.5534], ["Cd", "2a", 0.1815, 0, 0.7582], ["O", "2a", -0.0081, 0, 0.7096], ["O", "2a", 0.3795, 0, 0.8376], ["I", "2a", 0.7659, 0, 0.1014], ["Cl", "2a", 0.6228, 0, 0.4912]], "relaxed_in": "r²SCAN+rVV10", "starting_structure": "a calculated one from the Open Quantum Materials Database"}, "ground_state": {"method": "r²SCAN+rVV10", "program": "dft", "energy_above_hull_meV_per_atom": 12, "magnetic_order": "none"}, "notes_on_the_results": {"notes": ["Every transition is moved up by 0.52 eV, which makes the least direct gap 3.18 eV, as in HSE06. The band gap in HSE06 is 2.95 eV, and without phonons nothing is absorbed between the two.", "The transition across r²SCAN+rVV10's least direct gap, at a point near k = (1.05, 0, −0.31), is weak: its Kane energy 2|p|²/m is 0.67 eV, as a mean over polarisations. The first transition at that point whose mean Kane energy is 1 eV or more lies 0.86 eV higher.", "Some polarisation reaches 1 per μm at 3.18 eV, and at 3.46 eV all of them do, a spread of 0.28 eV. The first polarisation lies at 23° from a and the last at 3° from c, 83° apart.", "Up to 10 eV, the mean ε₂, smoothed by 0.1 eV, has peaks of 7.4 at 5.1 eV and 6.6 at 7.7 eV.", "Sunlight (AM1.5G) offers 2.1 mA/cm² above the band gap of 2.95 eV, of which a film 500 nm thick on a mirror, with no reflection at its front, absorbs 1.0 by direct transitions. With only the radiative loss of a perfect absorber with that gap, a film's efficiency would be 2.3%.", "Spin–orbit coupling, which is left out, narrows the least direct gap by 0.36 eV, and may move the onsets by as much. A solar cell's efficiency could be far from this one."]}, "run_times": {"this_property": ["HSE06 single point with band energies (7 atoms, 72 k-points, bands at 4 k-points): 38 s on 16 vCPUs (Intel Xeon).", "r²SCAN+rVV10 single point with independent-particle optics (7 atoms, 108 k-points, 74 bands, k·p interpolation between the k-points): 38 s on 4 vCPUs (AMD EPYC).", "r²SCAN+rVV10 single point with independent-particle optics (7 atoms, 108 k-points, 1 k-point for the optics, 15 empty bands): 25 s on 4 vCPUs (AMD EPYC).", "Together these used 14 vCPU-minutes."]}}